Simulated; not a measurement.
{"title": "HF splitting its H–F bond over TiCl and O, with H₂O as the proton's relay, on chlorinated rutile TiO₂(110), with 2.6 terminal Cl and 2.6 bridging Cl per nm²", "sort": "a cation's further halogenation", "process": "chemical etching, by neutral molecules or atoms in a vacuum, with no ions, light or solvent", "equation": "*TiCl + *O + HF(g) + H₂O(g) → *TiCl–F + *O–H + H₂O(g)", "notation": "A star marks an atom that is bound to the rest of the solid, a dot a dangling bond, and (g) one molecule or atom in the gas. A cation is written with every halogen that touches it, shared ones included, and without its other anions, so that isn't its valence.", "surface": "chlorinated rutile TiO₂(110), with 2.6 terminal Cl and 2.6 bridging Cl per nm².", "molecules": ["HF, hydrogen fluoride", "H₂O, water"], "series": [{"series": "A molecule parts over two of the surface's atoms (the etchant: HF; the surface: chlorinated rutile TiO₂(110), with 2.6 terminal Cl and 2.6 bridging Cl per nm²; the site: 1; the cation's halogens: Cl; the atoms to which its halves are drawn: Ti and O)", "what_changes": "the proton's relay", "here": "H₂O"}, {"series": "A molecule parts over two of the surface's atoms (the etchant: HF; the proton's relay: H₂O; the cation's halogens: Cl; the atoms to which its halves are drawn: a cation and O)", "what_changes": "the surface and its site", "here": "chlorinated rutile TiO₂(110), with 2.6 terminal Cl and 2.6 bridging Cl per nm²; site 1, Ti and O"}], "method": {"slab": "The slab was cut from the bulk crystal, with 3 trilayers, of which the lowest is held. Some of the top layer's O were each exchanged for two Cl, at places that were sought with the learned potential PET-MAD and ranked in r²SCAN+rVV10. Its back has split water, which stands in for the crystal below. For this record DFT relaxed all but the 54 held atoms of the slab's 129 (Ti₃₆H₁₂O₇₅Cl₆), in a periodic cell of 10.97 by 10.97 Å at 72° (1.15 nm²) that is 27.5 Å high.", "dft": "Plane-wave PAW DFT, with a cutoff of 570 eV (around which the plane waves fade out), a 2×2 mesh of k-points shifted from Γ by 0.5 and 0.5 of a step, Gaussian smearing of 0.01 eV and a dipole correction. Each gas is one molecule in a box, at the same cutoff. Structures were converged on r²SCAN+rVV10's own forces, to 0.03 eV/Å unless a doubt says otherwise, by our optimiser, in which a learned potential only chooses the next point. Each energy is then a single point with a search for lower electronic states, magnetic ones included. The values in HSE06-D3(BJ), rev-vdW-DF2, RPBE and ωB97M-V are such single points on r²SCAN+rVV10's structures, and not those methods' own minima or saddles. RPBE has no dispersion term, so can put a state that dispersion binds, as it does a large adsorbed molecule, far too high.", "search": "Paths were searched with the potential PET-MAD (PET-MAD-S 1.6, learned from r²SCAN without spin), with D3(BJ) added. From 7 choices of reacting atoms it relaxed 336 poses with the bonds half made, tried to climb from 48 of them to saddles, and drove the bonds from 30 other starts, and found 5 paths, repeats included. The choices were of these sorts: over two atoms that aren't bonded; over two bonded atoms. 4 of the lowest paths were then tried in DFT. A path, or another reaction altogether, may exist. Beside those counts, a second search from 40 new starts, with another learned potential, offered DFT two further paths. The lowest product was also sought by a second search, from new starts. DFT also relaxed an adsorbed form that an earlier search had met on this surface, for this step or another. That gave the adsorbed complex.", "zero_point_terms": "They are harmonic, from the vibrations of 15 atoms at and around the reacting bonds, with all the others held.", "warnings": "The optimiser's points go through the program's interface for dynamics, which can warn of a trajectory's energy whenever the search jumps to an unrelated structure. A real change of electronic state at a given structure shows against its single point, and is then listed as a doubt."}, "known_errors": ["This sort of step hasn't been checked against measurements. Where 17 saddles from the same search were set against experiments, mostly for small molecules on silicon and metals, r²SCAN+rVV10's energy from the gas was off by 0.38 eV on average (70% of their mean size), and too low in 16.", "In a random 44 steps with a whole barrier, a harder search from another seed moved that by a mean 0.04 eV (3%), and lowered no highest saddle by over 0.05 eV, but in two it found only a barrier 0.3 or 0.5 eV (5 or 48%) higher. Of eight with a partial or stray path, it lowered one by 1.05 eV (75% of those barriers' mean). Of 11 with no barrier, it gave a saddle in one. ", "Energies are electronic ones, extrapolated to no smearing, with no zero-point, thermal or entropy terms and no spin–orbit coupling. They hold for this slab and coverage, and the slab's size wasn't varied for this case."], "doubts": ["Some of these results are doubtful; see the notes after them."], "reacting_bonds": {"mechanism_searched": "The molecule's F goes to Ti. Its H goes to O. The proton goes by way of H₂O, which takes it and gives up one of its own.", "where_the_product's_search_began": "over two atoms that aren't bonded", "bonds_to_form": ["Ti99–F130", "O132–H131", "O121–H133"], "bonds_to_break": ["F130–H131", "O132–H133"]}, "outcome": "No path for this step was found, so the barrier is unknown. The search ended thus: “It reacted in another way first.” The product is the lowest that a separate search with the potential found, relaxed by DFT.", "values": [{"quantity": "barrier", "definition": "No path was found.", "eV": null}, {"quantity": "adsorption energy", "definition": "The energy of the adsorbed complex less that of the reactants apart. It's negative where the gas binds, before it reacts. Only places near the reacting sites were searched.", "eV": {"r²SCAN+rVV10": -2.33, "HSE06-D3(BJ)": -2.12, "rev-vdW-DF2": -1.93, "RPBE": -0.65, "ωB97M-V": -2.21}, "agreement": "The slab's 4 methods with dispersion agree on the sign, and span 0.40 eV, or 17% of r²SCAN+rVV10's value. RPBE, without dispersion, has the same sign as r²SCAN+rVV10.", "zero_point_term_to_add_eV": {"r²SCAN+rVV10": 0.17}}, {"quantity": "reaction energy, with further reactions", "definition": "The energy of the products apart less that of the reactants apart. It's negative where the step releases energy. It isn't that of the equation as written, since other bonds have changed too (in the surface after the step, Ti99–Cl129 parted).", "eV": {"r²SCAN+rVV10": -1.31, "HSE06-D3(BJ)": -1.18, "rev-vdW-DF2": -1.1, "RPBE": -0.48, "ωB97M-V": -1.27}, "agreement": "The slab's 4 methods with dispersion agree on the sign, and span 0.21 eV, or 16% of r²SCAN+rVV10's value. RPBE, without dispersion, has the same sign as r²SCAN+rVV10.", "zero_point_term_to_add_eV": {"r²SCAN+rVV10": 0.1}}], "states": {"about": "All of these are r²SCAN+rVV10's, unless a key names another method. An atom's number is its place in the cell, and a bonded neighbour is any atom within about 1.3 times the sum of the covalent radii, which at a saddle can be a mere contact. Energies count from the surface before the step, with any arriving gas far away. Stiff vibrations are the harmonic ones above 1300 cm⁻¹, of the atoms around the reacting bonds alone. A slab's gap and edges are those of the whole thin slab at its k-points, surface states and underside included, so they aren't the material's own. Those points omit Γ, so they can overstate even the slab's gap, and serve only to compare states. Where a molecule has no bound empty level, its LUMO is a state of its box. The dipole is the whole cell's, and is positive where its positive end is on top.", "in_order": [{"state": "the surface before the step", "is": "a minimum", "bonded_neighbours_Å": {"Ti99": "O120 1.95, O116 1.96, O111 1.96, O113 1.98, O87 2.27, Cl129 2.21", "O121": "Ti105 1.78, Ti106 1.82"}, "bader_charges_e": {"Ti99": 2.3, "O121": -0.98}, "gap_eV": {"r²SCAN+rVV10": 2.16, "HSE06-D3(BJ)": 3.14}, "band_edges_from_the_vacuum_eV": {"r²SCAN+rVV10": {"highest_filled": -8.24, "lowest_empty": -6.08}, "HSE06-D3(BJ)": {"highest_filled": -8.82, "lowest_empty": -5.68}}, "dipole_e_Å": -1.05}, {"state": "the first arriving gas", "is": "a molecule of HF", "lengths_Å": {"F130–H131": 0.92}, "stiff_vibrations_per_cm": [4095], "bonded_neighbours_Å": {"F130": "H131 0.92", "H131": "F130 0.92"}, "bader_charges_e": {"F130": -0.72, "H131": 0.72}, "homo_lumo_gap_eV": {"r²SCAN+rVV10": 9.73, "HSE06-D3(BJ)": 10.74}}, {"state": "the second arriving gas", "is": "a molecule of H₂O", "lengths_Å": {"O132–H133": 0.96}, "stiff_vibrations_per_cm": [1643, 3811, 3912], "bonded_neighbours_Å": {"O132": "H133 0.96, H134 0.96", "H133": "O132 0.96"}, "bader_charges_e": {"O132": -1.14, "H133": 0.57}, "homo_lumo_gap_eV": {"r²SCAN+rVV10": 7.22, "HSE06-D3(BJ)": 7.97}}, {"state": "the adsorbed complex", "is": "a minimum off the path, the lowest that was found with the gas whole, which may lie at another site", "energy_eV": -2.33, "lengths_Å": {"O132–H131": 3.92, "F130–H131": 1.01, "O132–H133": 0.97, "F130–Ti97": 2.14, "O132–Ti102": 2.13}, "stiff_vibrations_per_cm": [1623, 2491, 3386, 3719], "bonded_neighbours_Å": {"Ti97": "O85 1.83, O118 1.92, O117 1.93, O109 1.96, O114 1.98, F130 2.14", "Ti102": "O90 1.89, O111 1.90, O114 1.92, O117 1.98, O120 1.98, O132 2.13", "F130": "H131 1.01, Ti97 2.14", "H131": "F130 1.01", "O132": "H133 0.97, H134 0.98, Ti102 2.13", "H133": "O132 0.97"}, "bader_charges_e": {"Ti97": 2.37, "Ti102": 2.37, "F130": -0.75, "H131": 0.69, "O132": -1.2, "H133": 0.63, "sum over the atoms from the gas": 0.0}, "gap_eV": {"r²SCAN+rVV10": 2.32, "HSE06-D3(BJ)": 3.33}, "dipole_e_Å": -0.91, "other_bonds_since_the_reactants": "Ti97–F130 and Ti102–O132 formed"}, {"state": "the surface after the step", "is": "a minimum", "lengths_Å": {"Ti99–F130": 1.76, "O121–H133": 0.97}, "stiff_vibrations_per_cm": [3608], "bonded_neighbours_Å": {"Ti99": "F130 1.76, O116 1.94, O120 1.94, O113 1.98, O111 2.00, O87 2.17", "O121": "H133 0.97, Ti105 1.95, Ti106 2.00", "F130": "Ti99 1.76", "H133": "O121 0.97"}, "bader_charges_e": {"Ti99": 2.4, "O121": -1.21, "F130": -0.59, "H133": 0.64}, "gap_eV": {"r²SCAN+rVV10": 2.05, "HSE06-D3(BJ)": 3.02}, "band_edges_from_the_vacuum_eV": {"r²SCAN+rVV10": {"highest_filled": -8.22, "lowest_empty": -6.17}, "HSE06-D3(BJ)": {"highest_filled": -8.81, "lowest_empty": -5.79}}, "dipole_e_Å": -1.1, "other_bonds_since_the_reactants": "Ti102–Cl129 formed, and O90–Ti102 and Ti99–Cl129 parted"}, {"state": "the leaving gas", "is": "a molecule of H₂O", "lengths_Å": {"O132–H131": 0.96}, "stiff_vibrations_per_cm": [1642, 3810, 3912], "bonded_neighbours_Å": {"H131": "O132 0.96", "O132": "H134 0.96, H131 0.96"}, "bader_charges_e": {"H131": 0.57, "O132": -1.14}, "homo_lumo_gap_eV": {"r²SCAN+rVV10": 7.22, "HSE06-D3(BJ)": 7.97}}]}, "structures": {"about": "Positions in Å of the reacting groups and the atoms that hold them, with the vacuum along +z. The minima and saddles are r²SCAN+rVV10's. The slab is periodic in its plane, so two bonded atoms may be printed a cell apart.", "the surface before the step": "O87 9.54 6.96 12.81; Ti99 9.54 6.97 15.08; Ti105 8.69 10.41 14.89; Ti106 6.48 8.74 14.82; O111 9.99 8.86 14.84; O113 7.58 7.09 14.84; O116 9.08 5.08 14.85; O120 11.48 6.87 14.89; O121 7.58 9.57 16.00; Cl129 9.49 6.98 17.28", "the surface after the step": "O87 9.51 6.95 12.82; Ti99 9.54 6.92 14.99; Ti105 8.83 10.37 14.77; Ti106 6.42 8.69 14.70; O111 9.98 8.86 14.82; O113 7.57 7.09 14.82; O116 9.07 5.05 14.82; O120 11.47 6.83 14.82; O121 7.58 9.59 16.06; Cl129 12.06 8.68 17.22; F130 9.48 6.93 16.75; H133 7.18 10.11 16.78"}, "notes_on_the_results": {"doubts": ["Binding on this face swings with the number of layers. On the bare slab, split water is bound about 0.1 eV (8%) more strongly than the mean for six and seven layers, and NH₃ within 2% of it. The slab's lowest empty level lies in its lower half, about 0.2 eV inside the upper half's gap. Its Cl are crowded, as close as about 3 Å, so taking one off also releases strain.", "By the surface after the step, Ti99–Cl129 parted too. The equation doesn't show that, and the energies include it.", "One of the adsorbed forms that were tried reacted as DFT relaxed it, by this step or another, so there may be a way with no barrier."]}, "run_times": ["search for the step's paths with the learned potential PET-MAD and D3(BJ), 2 runs (134 atoms): 2,388 to 8,248 s each on 16 vCPUs (AMD EPYC, Intel Xeon).", "starts for a second search with the learned potential PET-MAD and D3(BJ), 2 runs (134 atoms): 425 to 641 s each on 8 vCPUs (AMD EPYC, Intel Xeon).", "searches for saddles and their ends with a learned potential, and not DFT, 2 runs (134 atoms): 62 to 221 s each on one shared H100.", "single points on a second search's paths with the learned potential PET-MAD and D3(BJ), 2 runs (134 atoms): 382 to 499 s each on 4 vCPUs (AMD EPYC).", "r²SCAN+rVV10 relaxation, with the learned potential PET-MAD choosing the steps, 14 runs (129 to 134 atoms): 122 to 642 s each on 16 vCPUs (AMD EPYC, AMD EPYC 9755, Intel Xeon, Intel Xeon 6975P-C).", "r²SCAN+rVV10 single point, with a search for lower electronic states, 14 runs (129 to 134 atoms): 227 to 746 s each on 16 vCPUs (AMD EPYC, AMD EPYC 9755, Intel Xeon).", "r²SCAN+rVV10 relaxation of a molecule in the DFT code, with the learned potential PET-MAD choosing the steps, 3 runs (2 to 3 atoms): 11 to 35 s each on 8 vCPUs (AMD EPYC, Intel Xeon).", "r²SCAN+rVV10 single point of a molecule in the DFT code, with a search for lower electronic states, 3 runs (2 to 3 atoms): 12 to 17 s each on 8 vCPUs (AMD EPYC).", "r²SCAN+rVV10 search for saddles and their ends in the DFT code, with the learned potential PET-MAD choosing the steps, 2 runs (134 atoms): 4,791 to 9,252 s each on 16 vCPUs (AMD EPYC).", "search for the lowest product with the learned potential PET-MAD and D3(BJ), 2 runs (131 to 134 atoms): 584 to 916 s each on 16 vCPUs (AMD EPYC, Intel Xeon).", "first guesses at the step's saddles with the learned potential PET-MAD and D3(BJ) (131 atoms): 536 s on 16 vCPUs (AMD EPYC).", "relaxations with a learned potential, and not DFT (131 atoms): 43 s on one shared H100.", "checks of the proposed structures with the learned potential PET-MAD and D3(BJ) (131 atoms): 35 s on 8 vCPUs (AMD EPYC).", "rev-vdW-DF2 single point of a molecule in the DFT code, with a search for lower electronic states, 3 runs (2 to 3 atoms): 9 to 13 s each on 8 vCPUs (AMD EPYC).", "RPBE single point of a molecule in the DFT code, with a search for lower electronic states, 3 runs (2 to 3 atoms): 6 to 13 s each on 8 vCPUs (AMD EPYC, Intel Xeon).", "HSE06-D3(BJ) single point of a molecule in the DFT code, with a search for lower electronic states, 3 runs (2 to 3 atoms): 10 to 12 s each on 8 vCPUs (AMD EPYC).", "ωB97M-V single point of a molecule in the DFT code, with a search for lower electronic states, 3 runs (2 to 3 atoms): 27 to 32 s each on 8 vCPUs (AMD EPYC).", "rev-vdW-DF2 single point, with a search for lower electronic states, 6 runs (129 to 134 atoms): 115 to 244 s each on 16 vCPUs (AMD EPYC, AMD EPYC 9755, Intel Xeon, Intel Xeon 6975P-C).", "RPBE single point, with a search for lower electronic states, 6 runs (129 to 134 atoms): 135 to 271 s each on 16 vCPUs (AMD EPYC, AMD EPYC 9755).", "HSE06-D3(BJ) single point, with a search for lower electronic states, 3 runs (129 to 131 atoms): 1,093 to 3,653 s each on 16 vCPUs (AMD EPYC, Intel Xeon).", "a run of the DFT code that needed more memory, 3 runs (129 to 131 atoms): 1,273 to 1,791 s each on 16 vCPUs (AMD EPYC, Intel Xeon).", "ωB97M-V single point, with a search for lower electronic states, 5 runs (129 to 134 atoms): 83 to 100 s each on one H100.", "r²SCAN+rVV10 force constants by finite differences in the DFT code, 6 runs (129 to 134 atoms): 1,203 to 4,941 s each on 16 vCPUs (AMD EPYC, AMD EPYC 9755, Intel Xeon, Intel Xeon 6975P-C).", "r²SCAN+rVV10 force constants by finite differences in the DFT code, 3 runs (2 to 3 atoms): 25 to 34 s each on 8 vCPUs (AMD EPYC).", "HSE06-D3(BJ) single point, with a search for lower electronic states, 3 runs (131 to 134 atoms): 35 to 39 s each on one H100.", "ωB97M-V single point, with a search for lower electronic states (129 atoms): 2,715 s on 32 vCPUs (Intel Xeon)."]}